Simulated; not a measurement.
{"fragment": "SiClN(C(CH3)(NCH3))(CH3)", "formula": "SiC4H9N2Cl", "face": "CoSi₂(110)", "about": "Part of a network of reactions for the thermal atomic layer deposition of CoSi2 on itself. The slab was cut from the crystal at rev-vdW-DF2's lattice (a = 5.349 Å), and is 7.6 Å thick, with its lowest 60% of atoms held and Co and Si outermost. In rev-vdW-DF2 its surface energy is 16% above that of the lowest face that was tried, (111), at chemical potentials midway between those of the film's equilibria with its two neighbouring solids. In rev-vdW-DF2's tests of this slab with Cl, CO and an adatom, a finer k-mesh than the energies' moved an energy of adsorption by up to 0.03 eV (1.8%), a wider cell (where the site was the same) by 0.02 eV (1.3%), and more held layers by 0.03 eV (1.8%), where the percentages are of those energies' mean size.", "method": "Plane-wave PAW DFT. rev-vdW-DF2 made the structures and vibrations, from starts that learned potentials proposed, and r²SCAN+rVV10, optB88-vdW and RPBE are single points on those structures. optB88-vdW is close kin to rev-vdW-DF2, so their agreement shows little, and RPBE has no dispersion, so it binds large fragments too weakly. A star marks what is adsorbed. Each fragment is alone in its cell on a clean face, where a film that grows is crowded and rough. Energies are electronic, with no zero-point energy unless they say so. The slab is Co30Si60, with its lowest 54 atoms held, in a cell of 1.21 nm² by 25 Å, with a dipole correction. Its k-mesh is 2×2 shifted for structures and 3×3 shifted for energies, which are extrapolated from a Gaussian smearing of 0.2 eV. Each energy had a search for lower electronic states. rev-vdW-DF2's also tested for a magnet, and the other methods have spin only where it found one. Free molecules and solids were relaxed in rev-vdW-DF2 too, in cells and meshes of their own, and each method has one cutoff for them and the slab. Atoms count as bonded within 1.22 times the sum of their covalent radii plus 0.1 Å, and hollows of different stacking aren't told apart. Wavenumbers are with the slab held still, so by the reduced mass the stretch of a bond to one of its atoms is too low, by up to about half where that atom is much the lighter.", "search": "The learned potential PET-MAD relaxed 112 starts, which were made by docking it at random sites. It then tried 96 changes to the lowest. Another learned potential relaxed 144 more starts. DFT relaxed 5 of the proposed structures.", "known_errors": ["Against 9 binding energies of H, O and small molecules on Ru, Rh and Ir, derived from measurements, the mean absolute error was 0.33 eV (29% of the mean size) in rev-vdW-DF2, 0.49 (43%) in r²SCAN+rVV10, 0.33 (29%) in optB88-vdW and 0.29 (25%) in RPBE. In rev-vdW-DF2, all of them were too strong. RPBE's error is mostly that of NH₃ and two alkanes, which it binds too weakly or not at all. In rev-vdW-DF2, 7 differences between them of over 0.2 eV (0.61 on average) were 25% off, and 100% had the right sign. So rev-vdW-DF2 missed our pass mark (0.2 eV and 25%, with differences under 50% off and 85% right in sign). Trends between faces are barely tested. No measured case had a halogen, a precursor or a large ligand, or was on Mo or a compound.", "A random 75 early fragments were searched again, about three times as hard and from another seed. In rev-vdW-DF2 that found a state over 0.1 eV lower (3% of a mean formation energy) in 6 of them, by at most 0.8 eV. The larger ones among them had had about 50 to 65 starts on PET-MAD, where later ones have 112."], "first_starts_that_became_something_else_on_PET-MAD": {"[CH3][N]1[C]2([CH3])[N]([CH3])[Si]12[Cl]*": 10, "cyclo[C(CH3)(NCH3)N(CH3)SiCl]*": 7, "SiN(C(CH3)(NCH3))(CH3)* + Cl*": 5, "CH3CNCH3* + SiClNCH3*": 2, "others": 3}, "formation_energy_eV": {"reaction": "4 CH4(g) + 2 NH3(g) + SiH4(g) + HCl(g) → SiClN(C(CH3)(NCH3))(CH3)* + 9 H2(g)", "rev-vdW-DF2": 1.46, "r²SCAN+rVV10": 1.82, "optB88-vdW": 1.31, "RPBE": 4.21, "range": "2.90 eV, 132% of their mean size (0.51 eV without RPBE)", "signs": "agree"}, "in_rev-vdW-DF2": {"bonded": "N to 1 Si; C to 1 Si; Si to 1 Co and 1 Si", "bonds_to_the_slab_Å": {"N5–Si(s)": [1.75], "C6–Si(s)": [2.02], "Si16–Co(s)": [2.15], "Si16–Si(s)": [2.54]}, "own_bonds_Å": {"C1–N5": 1.46, "N5–C6": 1.46, "C6–C7": 1.54, "C6–N11": 1.48, "N11–C12": 1.46, "N11–Si16": 1.7, "Si16–Cl17": 2.08}, "bader_charge_e": -1.02, "bader_charges_e": {"C1": 0.32, "N5": -1.39, "C6": 0.11, "C7": 0.01, "N11": -1.44, "C12": 0.34, "Si16": 1.68, "Cl17": -0.75}, "work_function_eV": {"clean": 5.09, "with_it": 4.51}, "d_band_centre_of_the_bonded_atoms_when_clean_eV": -1.17, "largest_move_of_a_slab_atom_Å": 0.36, "poses_and_their_eV_above_it_on_the_structures_mesh": [["N to 1 Si; C to 1 Si; Si to 1 Co and 1 Si", 0.0], ["N to 1 Si; C to 1 Si; Si to 1 Co and 1 Si", 0.03], ["N to 1 Si; Si to 1 Co and 1 Si", 0.07], ["N to 1 Si; C to 1 Si; Si to 1 Co and 1 Si", 0.14]], "structure_Å": "C1 0.00 0.00 2.65; H2 0.03 1.10 2.74; H3 -1.02 -0.28 2.35; H4 0.19 -0.43 3.65; N5 0.95 -0.49 1.65; C6 2.37 -0.40 1.92; C7 2.74 0.80 2.81; H8 3.83 0.91 2.85; H9 2.37 0.66 3.84; H10 2.31 1.73 2.41; N11 2.90 -1.63 2.55; C12 2.14 -2.23 3.64; H13 1.14 -2.53 3.28; H14 2.66 -3.13 4.00; H15 2.02 -1.54 4.49; Si16 4.38 -2.19 1.91; Cl17 5.32 -3.29 3.41; Si(s) 0.44 -0.93 0.03; Si(s) 3.22 -0.16 0.10; Co(s) 5.09 -1.54 -0.01; Si(s) 4.37 -3.82 -0.04"}, "run_times": ["a search for a fragment's poses with the learned potential PET-MAD (107 atoms): 1,512 s on 16 vCPUs (Intel Xeon).", "relaxations with a learned potential, and not DFT (107 atoms): 34 s on one shared H100.", "rev-vdW-DF2 relaxation of a slab, 6 runs (90 to 107 atoms): 25 to 547 s each on 16 vCPUs (AMD EPYC, Intel Xeon).", "rev-vdW-DF2 single point on a slab, with a search for lower electronic states, 4 runs (90 to 107 atoms): 59 to 470 s each on 16 vCPUs (AMD EPYC, Intel Xeon).", "r²SCAN+rVV10 single point on a slab, with a search for lower electronic states, 2 runs (90 to 107 atoms): 132 to 170 s each on 16 vCPUs (AMD EPYC).", "optB88-vdW single point on a slab, with a search for lower electronic states, 2 runs (90 to 107 atoms): 63 to 154 s each on 16 vCPUs (AMD EPYC, Intel Xeon).", "RPBE single point on a slab, with a search for lower electronic states, 2 runs (90 to 107 atoms): 38 to 101 s each on 16 vCPUs (AMD EPYC, Intel Xeon).", "rev-vdW-DF2 force constants of an adsorbate by finite differences in the DFT code, 3 runs (107 atoms): 501 to 1,189 s each on 16 vCPUs (AMD EPYC, Intel Xeon)."]}